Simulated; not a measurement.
{"formula": "YMg0.233Zn0.767", "space_group": "Pm-3m", "property": "random alloy", "of": {"alloy": "YMg1-xZnx", "x": 0.767}, "method": {"name": "r²SCAN on a special quasirandom cell of 60 atoms, at 0 K and without the entropy of mixing", "program": "The DFT code, and icet 4.0 for the arrangement", "known_error": "We have no test on such alloys, and in our tests on eight alloys of two metals, the mixing energy missed the measured or fitted one by 17 meV per atom on average, and by 48 in Cu–Au."}, "notes": ["Neither end member was found to have moments, and the cell was calculated without spin.", "The distances are means over each shared site's 8 nearest atoms.", "The formation energy is relative to hcp Y (ferromagnetic in r²SCAN, unlike the real metal; the moments lower that metal by about 40 meV per Y atom), hcp Mg and hcp Zn."], "values": {"mixing_energy_meV_per_atom": 11.0, "interaction_parameter_eV_per_shared_site": 0.123, "formation_energy_eV_per_atom": -0.31, "density_g_per_cm3": 5.07, "volume_Å3_per_atom": 23.68, "volume_above_vegards_law_percent": -0.5, "mean_nearest_neighbour_distances_Å": {"Y–Mg": 3.22, "Y–Zn": 3.11}}, "structure": {"cell": {"a": 3.618}, "sites": [["Y", "1a", 0, 0, 0], [{"Mg": 0.233, "Zn": 0.767}, "1b", 0.5, 0.5, 0.5]], "relaxed_in": "r²SCAN", "starting_structure": "one between the relaxed YMg and YZn, both begun in the structure of YMg, which is a measured one from the Crystallography Open Database"}, "ground_state": {"method": "r²SCAN", "program": "dft", "energy_above_hull_meV_per_atom": 11}, "notes_on_the_results": {"notes": ["The mixing energy takes the end members on the cell's own k-points, and would be 10.5 meV per atom with them on their usual meshes. In our tests on small cells of metals, the k-points left errors of up to 4 meV per atom in the mixing energy.", "The structure is the supercell's average, in YMg's symmetry, and the atoms lie up to 0.23 Å from its sites. A learned potential took the relaxation's first steps, and DFT finished it."]}, "run_times": {"this_property": ["r²SCAN single point, 9 runs: from 2 s (2 atoms, 11×11×11 k-mesh, light settings) to 5 s (4 atoms, 512 k-points, spin-polarised, light settings) on 4 vCPUs (AMD EPYC), summing to 30 s.", "r²SCAN relaxation, 2 runs (2 atoms): 3 s (13×13×13 k-mesh, 2 steps) and 5 s (4,000 k-points, 4 steps) on 4 vCPUs (AMD EPYC).", "r²SCAN single point with band energies (2 atoms, 864 k-points, bands at 140 k-points): 3 s on 4 vCPUs (AMD EPYC).", "The learned potential PET-MAD, first guess at the structure, which DFT may not use (2 atoms): 17 s on 4 vCPUs (AMD EPYC).", "r²SCAN single point, 15 runs: from 4 s (2 atoms, 256 k-points, spin-polarised) to 27 s (2 atoms, 2,160 k-points) on 4 vCPUs (AMD EPYC), summing to 2.1 min.", "r²SCAN single point (60 atoms, 72 k-points): 2.4 min on 16 vCPUs (AMD EPYC).", "r²SCAN relaxation, 3 runs (2 atoms, 4 steps): from 9 s to 11 s (both of those: 2,048 k-points, spin-polarised) on 4 vCPUs (AMD EPYC), summing to 30 s.", "r²SCAN relaxation (60 atoms, 36 k-points, 4 steps): 2.7 min on 16 vCPUs (AMD EPYC).", "r²SCAN single point with band energies (2 atoms, 11×11×11 k-mesh, bands at 176 k-points): 5 s on 4 vCPUs (AMD EPYC).", "The learned potential PET-MAD, relaxations of the shaken end members, with the choice of their supercell (60 atoms): 29 s on 4 vCPUs (AMD EPYC).", "icet and the learned potential PET-MAD, search for a special quasirandom structure, and its relaxation to start DFT from (60 atoms): 32 s on 4 vCPUs (AMD EPYC).", "Together these used 1.7 vCPU-hours.", "Its runs, timed or not, include those on its pure end members."]}}